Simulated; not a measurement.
{"material": "amorphous Al₀.₆Si₀.₄O₁.₂₄N₀.₃₁ on GaN", "family": "amorphous insulators on GaN and silicon carbide", "design": {"channel": "GaN", "host": "Al", "guest": "Si", "share": 0.4, "nitrogen": 0.2}, "what": "one cell of amorphous Al₀.₆Si₀.₄O₁.₂₄N₀.₃₁", "formula": "Al29N15O59Si19", "method": "Quenched from the melt with the learned potential PET-MAD, which also gave the vibrations, and relaxed with its cell in r²SCAN (our DFT code). The gap with vibrations is from one snapshot, so its difference from the gap at rest is noisy. A gap is at Γ. It passes over one filled level for every 20 anions, and up to as many empty ones that are spread over fewer than ten atoms. The optical permittivity is from r²SCAN in VASP.", "check_against_measurements": {"summary": "Barriers for holes were compared with 18 photoemission values from three groups, mostly of simple oxides on GaN. A change of insulator within one group's values was 0.63 eV off, against 1.03 eV for predicting no change, but among the metal oxides alone it was hardly better than predicting no change. Barriers for electrons failed the same check (1.6 eV off, no better than no change), and oxynitrides, the interface's own dipole and the other properties are unchecked.", "properties": {"barrier for holes": {"bar": "missed, with an error in a change of 0.63 eV, where 0.5 was allowed and predicting no change gives 1.03", "least_change_taken_as_resolved": "0.65 eV"}}, "failed": {"barrier for electrons": "an error in a change of 1.63 eV, against a bar of 0.50 and 1.60 for predicting no change"}}, "known_limit": "Against 12 measured cases on GaN and SiC, ten of this method's conduction edges were within about 0.8 eV, as often high as low. MgO's was about 3 eV too low, and that of an oxide of Al and Ti 1.5 eV too high. So a change in the barrier for electrons between insulators was no better than predicting none.", "caveats": ["By our own rule, a cell is partly crystallised if its cations' strongest Bragg peak is over half a perfect crystal's. Glassy ones have 0.15 to 0.4 of it, and some lie between.", "The hybrid's gaps of these glasses can miss those of real films by about 2 eV either way. Silica's is 9.9 eV against a measured 8.9 (Afanas'ev and Stesmans, 2000), and MgO's barriers on GaN are 2.3 eV for holes and 0.1 for electrons, against a measured 1.2 and 2.8 (Supardan and colleagues, 2019)."], "quench_ps": 13.8, "partly_crystallised": false, "density_g_cm3": 2.691, "optical_permittivity_zz": 2.696, "gap_ev": {"r2scan": 3.717, "hse06": 4.678, "dielectric_dependent_pbe0": 6.529, "dielectric_dependent_pbe0_with_vibrations": 6.149}, "cations": {"Al": {"anions_around": 4.31, "median_bond_angstrom": 1.826}, "Si": {"anions_around": 4.053, "median_bond_angstrom": 1.662}}, "largest_force_left_ev_angstrom": 0.014, "structure_from_learned_potential": {"lattice_angstrom": [[11.514, 0.0, 0.0], [0.0, 11.514, 0.0], [0.0, 0.0, 11.514]], "sites_fractional": [["O", 0.6394, 0.19, 0.6135], ["O", 0.4474, 0.0841, 0.2827], ["N", 0.7984, 0.2226, 0.9485], ["O", 0.1984, 0.7402, 0.5489], ["O", 0.786, 0.5512, 0.3021], ["O", 0.7781, 0.3237, 0.2106], ["O", 0.1859, 0.386, 0.2863], ["Si", 0.0505, 0.9248, 0.8698], ["N", 0.5302, 0.9114, 0.1416], ["O", 0.0162, 0.0, 0.7575], ["O", 0.529, 0.4988, 0.4145], ["N", 0.6802, 0.3716, 0.8493], ["N", 0.3319, 0.5714, 0.6578], ["N", 0.5788, 0.9798, 0.6391], ["Al", 0.913, 0.1131, 0.4676], ["O", 0.1523, 0.5715, 0.2022], ["Al", 0.2819, 0.8292, 0.9181], ["Al", 0.7152, 0.054, 0.6421], ["Si", 0.9678, 0.2995, 0.631], ["Si", 0.1073, 0.8879, 0.0985], ["O", 0.4368, 0.1334, 0.5023], ["Si", 0.4704, 0.5978, 0.3326], ["Si", 0.5092, 0.1068, 0.6194], ["Al", 0.2838, 0.4638, 0.1756], ["Si", 0.85, 0.4409, 0.2255], ["Si", 0.721, 0.6766, 0.653], ["Al", 0.4069, 0.9985, 0.0823], ["O", 0.1048, 0.9261, 0.2419], ["N", 0.5994, 0.245, 0.3726], ["Al", 0.2808, 0.8734, 0.5144], ["Al", 0.0901, 0.5106, 0.3368], ["Al", 0.1153, 0.8081, 0.665], ["O", 0.2827, 0.9367, 0.3807], ["O", 0.3996, 0.5362, 0.2351], ["Si", 0.4064, 0.2835, 0.0035], ["Si", 0.4678, 0.1927, 0.3742], ["Al", 0.1105, 0.079, 0.6591], ["N", 0.7086, 0.0391, 0.2552], ["O", 0.8657, 0.2769, 0.7258], ["O", 0.1726, 0.5058, 0.4985], ["Si", 0.2007, 0.604, 0.6009], ["N", 0.1939, 0.7877, 0.0462], ["Al", 0.8449, 0.8029, 0.0169], ["N", 0.3673, 0.3188, 0.8647], ["Si", 0.92, 0.5479, 0.9772], ["O", 0.5156, 0.66, 0.0289], ["Al", 0.4648, 0.0665, 0.872], ["N", 0.0046, 0.1649, 0.5804], ["O", 0.8953, 0.4916, 0.1045], ["N", 0.8453, 0.8033, 0.3641], ["Si", 0.4086, 0.6156, 0.954], ["Al", 0.5555, 0.9805, 0.2883], ["O", 0.7006, 0.598, 0.7637], ["Al", 0.746, 0.6991, 0.2753], ["Al", 0.6014, 0.4868, 0.7853], ["O", 0.3567, 0.7127, 0.8703], ["O", 0.0808, 0.3719, 0.6902], ["O", 0.199, 0.1628, 0.7479], ["O", 0.3275, 0.3367, 0.1027], ["Si", 0.2288, 0.2666, 0.3494], ["O", 0.8222, 0.6305, 0.558], ["O", 0.5788, 0.6795, 0.2733], ["Al", 0.5617, 0.8535, 0.5504], ["Al", 0.5718, 0.7514, 0.1308], ["O", 0.72, 0.4375, 0.5045], ["O", 0.3166, 0.3461, 0.6653], ["O", 0.9706, 0.8204, 0.6132], ["O", 0.0947, 0.6263, 0.696], ["Al", 0.8762, 0.8908, 0.7248], ["Al", 0.8702, 0.5025, 0.4543], ["O", 0.9326, 0.3957, 0.5391], ["O", 0.6104, 0.8993, 0.4096], ["O", 0.7756, 0.9551, 0.999], ["O", 0.3032, 0.5622, 0.0348], ["O", 0.4114, 0.8256, 0.5778], ["Si", 0.6515, 0.2617, 0.9412], ["O", 0.7962, 0.0203, 0.7651], ["O", 0.8424, 0.6615, 0.9666], ["Al", 0.9203, 0.7306, 0.4913], ["O", 0.8126, 0.2181, 0.4222], ["Si", 0.6006, 0.5133, 0.5317], ["O", 0.186, 0.2646, 0.4803], ["O", 0.9251, 0.0171, 0.3496], ["Si", 0.2256, 0.0075, 0.277], ["O", 0.2733, 0.988, 0.1473], ["O", 0.8044, 0.011, 0.5275], ["O", 0.458, 0.5204, 0.8528], ["Si", 0.3209, 0.2296, 0.7572], ["O", 0.9312, 0.8473, 0.8733], ["Al", 0.0702, 0.4972, 0.8051], ["O", 0.2165, 0.4832, 0.8334], ["N", 0.7318, 0.7833, 0.1394], ["Al", 0.4249, 0.6682, 0.5723], ["O", 0.1595, 0.8464, 0.8155], ["Al", 0.7257, 0.203, 0.2875], ["O", 0.6118, 0.1165, 0.9016], ["O", 0.9559, 0.4285, 0.3191], ["N", 0.4248, 0.1294, 0.7348], ["O", 0.4071, 0.1366, 0.0047], ["N", 0.9241, 0.4485, 0.868], ["O", 0.1882, 0.1402, 0.2972], ["O", 0.5485, 0.4517, 0.6452], ["O", 0.3892, 0.9413, 0.9321], ["Al", 0.1669, 0.6334, 0.0615], ["Al", 0.6947, 0.9415, 0.1279], ["Al", 0.9531, 0.8897, 0.2741], ["Al", 0.6897, 0.2823, 0.4947], ["O", 0.9933, 0.6146, 0.4213], ["Al", 0.7665, 0.0747, 0.9044], ["O", 0.3671, 0.2838, 0.3447], ["N", 0.5937, 0.6705, 0.5681], ["Si", 0.8274, 0.3375, 0.849], ["O", 0.084, 0.9838, 0.9921], ["O", 0.394, 0.6739, 0.4213], ["O", 0.7535, 0.8089, 0.6806], ["Si", 0.339, 0.4559, 0.7751], ["Al", 0.7669, 0.95, 0.3875], ["O", 0.965, 0.8435, 0.1217], ["O", 0.1792, 0.947, 0.6049], ["Al", 0.1906, 0.3724, 0.579], ["O", 0.0584, 0.5872, 0.9631], ["O", 0.5481, 0.3008, 0.0291]]}, "structure_after_r2scan": {"lattice_angstrom": [[11.777, -0.189, 0.139], [-0.189, 11.305, 0.067], [0.139, 0.067, 11.452]], "sites_fractional": [["O", 0.6396, 0.1888, 0.6129], ["O", 0.4538, 0.0803, 0.2812], ["N", 0.789, 0.2271, 0.9545], ["O", 0.2002, 0.7402, 0.5477], ["O", 0.7928, 0.5516, 0.3044], ["O", 0.7832, 0.3258, 0.2074], ["O", 0.1899, 0.3818, 0.2975], ["Si", 0.0521, 0.9292, 0.8659], ["N", 0.5351, 0.9092, 0.1404], ["O", 0.0175, 0.0047, 0.753], ["O", 0.5259, 0.4944, 0.4195], ["N", 0.6799, 0.373, 0.8446], ["N", 0.3279, 0.5717, 0.6575], ["N", 0.577, 0.9761, 0.647], ["Al", 0.9095, 0.1201, 0.4638], ["O", 0.1542, 0.5659, 0.2055], ["Al", 0.2768, 0.8302, 0.9163], ["Al", 0.7137, 0.0505, 0.6428], ["Si", 0.9645, 0.3005, 0.634], ["Si", 0.1018, 0.8867, 0.0944], ["O", 0.4423, 0.1257, 0.5029], ["Si", 0.4722, 0.5913, 0.3325], ["Si", 0.511, 0.1038, 0.6217], ["Al", 0.2834, 0.4612, 0.1783], ["Si", 0.8575, 0.4426, 0.2289], ["Si", 0.7181, 0.6832, 0.6525], ["Al", 0.4124, 0.9939, 0.0856], ["O", 0.1018, 0.9274, 0.2375], ["N", 0.6016, 0.2454, 0.3695], ["Al", 0.2821, 0.8769, 0.5149], ["Al", 0.0907, 0.5079, 0.344], ["Al", 0.1131, 0.8055, 0.6629], ["O", 0.2779, 0.9304, 0.3764], ["O", 0.4013, 0.5299, 0.236], ["Si", 0.4046, 0.282, 0.0042], ["Si", 0.4718, 0.1897, 0.3731], ["Al", 0.1113, 0.0845, 0.6483], ["N", 0.7106, 0.0395, 0.2527], ["O", 0.8667, 0.2711, 0.7333], ["O", 0.1695, 0.5017, 0.502], ["Si", 0.2004, 0.6032, 0.6023], ["N", 0.1879, 0.787, 0.0458], ["Al", 0.8448, 0.8049, 0.0149], ["N", 0.3643, 0.3174, 0.8657], ["Si", 0.925, 0.5494, 0.9779], ["O", 0.5113, 0.6632, 0.0249], ["Al", 0.4656, 0.0636, 0.8715], ["N", 0.0024, 0.1696, 0.575], ["O", 0.9094, 0.4967, 0.1096], ["N", 0.8439, 0.8054, 0.3618], ["Si", 0.4049, 0.618, 0.953], ["Al", 0.5597, 0.9793, 0.287], ["O", 0.6918, 0.6055, 0.7659], ["Al", 0.7465, 0.6978, 0.2739], ["Al", 0.5964, 0.4872, 0.7875], ["O", 0.3493, 0.7124, 0.8696], ["O", 0.0787, 0.3704, 0.6907], ["O", 0.2005, 0.1608, 0.7423], ["O", 0.3267, 0.333, 0.1053], ["Si", 0.2365, 0.2611, 0.3556], ["O", 0.8175, 0.6348, 0.558], ["O", 0.5828, 0.6709, 0.2714], ["Al", 0.559, 0.8539, 0.5509], ["Al", 0.5744, 0.7477, 0.1293], ["O", 0.715, 0.4412, 0.5054], ["O", 0.3178, 0.3472, 0.6667], ["O", 0.9725, 0.8219, 0.6118], ["O", 0.0965, 0.6271, 0.6991], ["Al", 0.881, 0.8976, 0.7241], ["Al", 0.8681, 0.5057, 0.4586], ["O", 0.923, 0.4012, 0.5494], ["O", 0.6116, 0.8993, 0.4102], ["O", 0.7771, 0.9566, 0.9952], ["O", 0.3011, 0.5612, 0.0378], ["O", 0.4099, 0.8275, 0.5732], ["Si", 0.6473, 0.2629, 0.9407], ["O", 0.7981, 0.0253, 0.7628], ["O", 0.8475, 0.6607, 0.968], ["Al", 0.9191, 0.7353, 0.4897], ["O", 0.8097, 0.2229, 0.4206], ["Si", 0.5979, 0.5146, 0.534], ["O", 0.2008, 0.2513, 0.4906], ["O", 0.9243, 0.0256, 0.344], ["Si", 0.2245, 0.0034, 0.274], ["O", 0.2788, 0.9865, 0.1473], ["O", 0.801, 0.013, 0.5244], ["O", 0.4532, 0.5227, 0.8515], ["Si", 0.322, 0.2266, 0.7571], ["O", 0.9325, 0.8507, 0.8726], ["Al", 0.0714, 0.4963, 0.8084], ["O", 0.2135, 0.4778, 0.835], ["N", 0.7314, 0.782, 0.1368], ["Al", 0.4232, 0.6678, 0.5692], ["O", 0.158, 0.8501, 0.8128], ["Al", 0.7271, 0.2037, 0.2856], ["O", 0.61, 0.115, 0.8997], ["O", 0.9568, 0.4268, 0.3247], ["N", 0.4246, 0.1282, 0.7356], ["O", 0.4096, 0.1339, 0.005], ["N", 0.9237, 0.4499, 0.8687], ["O", 0.1908, 0.1375, 0.298], ["O", 0.544, 0.4512, 0.6488], ["O", 0.3909, 0.9363, 0.9344], ["Al", 0.1663, 0.6287, 0.0626], ["Al", 0.6964, 0.9419, 0.125], ["Al", 0.9506, 0.8965, 0.2709], ["Al", 0.6881, 0.2833, 0.492], ["O", 0.9938, 0.6176, 0.4257], ["Al", 0.7635, 0.0782, 0.9017], ["O", 0.3722, 0.2788, 0.3457], ["N", 0.593, 0.6747, 0.5676], ["Si", 0.8237, 0.3403, 0.8505], ["O", 0.0873, 0.9874, 0.9887], ["O", 0.3984, 0.6712, 0.4184], ["O", 0.7586, 0.8158, 0.6797], ["Si", 0.3353, 0.456, 0.7763], ["Al", 0.7661, 0.9515, 0.3849], ["O", 0.9617, 0.8461, 0.1196], ["O", 0.1784, 0.95, 0.6002], ["Al", 0.1926, 0.3655, 0.5842], ["O", 0.0623, 0.5862, 0.9605], ["O", 0.5438, 0.305, 0.0257]]}, "run_times": ["r²SCAN and HSE06 on the channel's crystal in our DFT code (4 atoms): 11 s on 16 vCPUs (Intel Xeon).", "melt, quench and vibrations of the glass with PET-MAD, 6 runs (122 atoms): 1,473 to 1,569 s each on 4 vCPUs (Intel Xeon).", "r²SCAN relaxation of the glass in our DFT code, 6 runs (122 atoms): 117 to 403 s each on 16 vCPUs (AMD EPYC, Intel Xeon).", "levels of the glass in our DFT code, once with HSE06 and twice with dielectric-dependent PBE0, 6 runs (122 atoms): 204 to 504 s each on 16 vCPUs (Intel Xeon).", "melt and quench of the insulator on the channel with PET-MAD, 10 runs (311 atoms): 795 to 2,153 s each on 16 vCPUs (AMD EPYC, Intel Xeon).", "r²SCAN relaxation of the stack in our DFT code, 10 runs (401 atoms): 369 to 894 s each on 16 vCPUs (AMD EPYC, Intel Xeon)."]}